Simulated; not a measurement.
{"formula": "CuMgIn2Te4", "space_group": "I-42m", "property": "relaxed structure and formation energy", "method": {"name": "r²SCAN+rVV10", "program": "dft"}, "notes": ["A learned potential took the relaxation's first steps, and DFT finished it. No distortion of lower symmetry was looked for, except any that an order of spins or orbitals brings, so the crystal may be unstable against one.", "The values with spin–orbit coupling rest on a further run, with no atom moved. All the others leave it out.", "The hull is built from a list of measured and predicted phases of these elements, in the same method. Most of those were relaxed by a learned potential and then loosely by DFT, which in a few left the potential's cell as it was.", "In our tests the cohesive energies of 22 transition metals missed by 0.4 eV per atom on average, and a compound carries its elements' errors in proportion.", "The states at the Fermi level are averaged over about 0.1 eV.", "The formation energy is relative to fcc Cu, hcp Mg, fcc In and trigonal Te.", "Our list of phases has no other structure of this formula, so none was compared."], "structure": {"cell": {"a": 6.535, "c": 12.445}, "sites": [["Cu", "2a", 0, 0, 0], ["Mg", "2b", 0, 0, 0.5], ["In", "4d", 0, 0.5, 0.25], ["Te", "8i", 0.2361, 0.2361, 0.1123]], "relaxed_in": "r²SCAN+rVV10", "before_relaxation": {"source": "a calculated one from the Alexandria database", "space_group": "Fmm2", "cell": {"a": 9.295, "b": 9.429, "c": 12.719}, "sites": [["Cu", "4a", 0, 0, 0], ["Mg", "4a", 0, 0, 0.5], ["In", "8b", 0.25, 0.25, 0.2494], ["Te", "8c", 0, 0.2362, 0.8892], ["Te", "8d", 0.2361, 0, 0.1136]]}}, "values": {"formation_energy_eV_per_atom": -0.414, "energy_above_hull_meV_per_atom": 119, "cohesive_energy_eV_per_atom": 3.07, "band_gap_eV": 0.0, "states_at_fermi_level_per_eV_per_atom": 0.37, "unenhanced_sommerfeld_coefficient_mJ_per_K2_per_mol_of_atoms": 0.86, "density_g_per_cm3": 5.17, "volume_Å3_per_atom": 33.22, "magnetic_order": "none", "formation_energy_with_spin_orbit_eV_per_atom": -0.409, "band_gap_with_spin_orbit_eV": 0.0, "states_at_fermi_level_with_spin_orbit_per_eV_per_atom": 0.37, "dimensions_of_bonding": 3, "is_polar": false, "nearest_neighbours_Å": {"Cu–Te": 2.59, "Mg–Te": 2.81, "In–Te": 2.88}, "neighbours": {"Cu": "4 Te at 2.59 Å [CuTe₄ tetrahedron, angles 107 to 115°]", "Mg": "4 Te at 2.81 Å [MgTe₄ tetrahedron, angles 104 to 120°]", "In": "4 Te at 2.88 Å [InTe₄ tetrahedron]", "Te": "1 Cu at 2.59 Å, 1 Mg at 2.81 Å and 2 In at 2.88 Å"}, "lowest_mixture_of_other_formulas": [{"formula": "CuInTe2", "space_group": "I-42d", "share_of_atoms": 0.5, "formation_energy_eV_per_atom": -0.333, "structure_is_from": "the Materials Project"}, {"formula": "InTe", "space_group": "R3m", "share_of_atoms": 0.25, "formation_energy_eV_per_atom": -0.439, "structure_is_by_analogy": true}, {"formula": "MgTe", "space_group": "P6_3mc", "share_of_atoms": 0.25, "formation_energy_eV_per_atom": -1.029, "structure_is_from": "the Materials Project"}], "energy_above_that_mixture_meV_per_atom": 119}, "notes_on_the_results": {"notes": ["The crystal's relaxation began in space group Fmm2 with 8 atoms in the primitive cell, and ended within 0.03 Å of the higher symmetry of space group I-42m.", "Through its 4 Te, Cu shares corners with 4 Mg and 8 In. Through its 4 Te, Mg shares corners with 4 Cu and 8 In. Through its 4 Te, In shares corners with 4 Cu, 4 Mg and 4 In (In–Te–In 107°).", "No lower state came from starting with parallel spins. The first, coarse run had moments, which died in the relaxation."], "on_the_method": {"known_error": "On compounds with a large volume per atom in our tests, it missed measured formation enthalpies by 0.06 eV per atom and volumes by 1.7% on average. Its competing phases and elements may have used any of our builds. Put on one zero, their energies agreed within 0.13 meV per atom in nine of ten, but about one magnetic run in fifty ended in another state."}}, "run_times": {"relaxation_and_ground_state": ["The learned potential PET-MAD, first guess at the structure, which DFT may not use (8 atoms): 12 s on 4 vCPUs (AMD EPYC).", "r²SCAN+rVV10 single point, 4 runs (8 atoms): from 12 s (128 k-points, light settings) to 24 s (128 k-points, spin-polarised, light settings) on 4 vCPUs (Intel Xeon), summing to 74 s.", "r²SCAN+rVV10 relaxation, 3 runs (8 atoms, 7 steps): from 20 s (128 k-points, spin-polarised) to 67 s (400 k-points) on 16 vCPUs, summing to 1.8 min.", "r²SCAN+rVV10 single point with band energies (8 atoms, 6×6×6 k-mesh, bands at 148 k-points): 15 s on 16 vCPUs (AMD EPYC).", "r²SCAN+rVV10 single point with density of states (8 atoms, 75 k-points, 600-point k-mesh for the density of states): 12 s on 16 vCPUs (AMD EPYC).", "r²SCAN+rVV10+SOC single point with density of states (8 atoms, 75 k-points, 600-point k-mesh for the density of states): 32 s on 16 vCPUs (AMD EPYC).", "Together these used 51 vCPU-minutes."]}}